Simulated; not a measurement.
{"formula": "Lu6Si4O17", "space_group": "P2/c", "property": "relaxed structure and formation energy", "method": {"name": "r²SCAN", "program": "dft", "known_error": "On oxides and halides in our tests, it missed measured formation enthalpies by 0.07 eV per atom and volumes by 1% on average. Its competing phases and elements may have used any of our builds. Put on one zero, their energies agreed within 0.13 meV per atom in nine of ten, but about one magnetic run in fifty ended in another state."}, "notes": ["A learned potential took the relaxation's first steps, and DFT finished it. No distortion of lower symmetry was looked for, except any that an order of spins or orbitals brings, so the crystal may be unstable against one.", "The hull is built from a list of measured and predicted phases of these elements, in the same method. Most of those were relaxed by a learned potential and then loosely by DFT, which in a few left the potential's cell as it was.", "A label such as Lu1 counts that element's sites, in the structure's order.", "The formation energy is relative to hcp Lu (ferromagnetic in r²SCAN, unlike the real metal; the moments lower that metal by about 25 meV per Lu atom), diamond Si and O₂ molecules.", "Our list of phases has no other structure of this formula, so none was compared.", "The gap in r²SCAN is typically 20 to 30% too narrow, by our tests."], "values": {"formation_energy_eV_per_atom": -3.563, "energy_above_hull_meV_per_atom": 2, "cohesive_energy_eV_per_atom": 7.01, "band_gap_eV": 5.02, "gap_is_direct": true, "least_direct_gap_eV": 5.02, "density_g_per_cm3": 6.94, "volume_Å3_per_atom": 12.71, "magnetic_order": "none", "dimensions_of_bonding": 3, "is_polar": false, "nearest_neighbours_Å": {"Si–O": 1.62, "Lu–O": 2.17}, "neighbours": {"Lu1 and Lu2": "6 O at 2.17 to 2.27 Å", "Lu3": "7 O (6 at 2.17 to 2.35 and 1 at 2.84 Å)", "Si1 and Si2": "4 O at 1.62 to 1.64 Å [SiO₄ tetrahedron, angles 103 to 114°]", "O1": "2 Si at 1.64 Å (138° apart)", "O2, O3, O4, O5, O6 and O8": "1 Si at 1.62 to 1.63 Å and 2 Lu at 2.18 to 2.31 Å", "O7": "1 Si at 1.64 Å and 3 Lu (1 at 2.22, 1 at 2.30 and 1 at 2.84 Å)", "O9": "4 Lu (2 at 2.17, 1 at 2.25 and 1 at 2.35 Å)"}, "shortest_distances_of_other_pairs_Å": {"Si–Si": 3.07, "Lu–Si": 3.18, "Lu–Lu": 3.3}, "lowest_mixture_of_other_formulas": [{"formula": "Lu2SiO5", "space_group": "C2/c", "share_of_atoms": 0.593, "formation_energy_eV_per_atom": -3.62, "structure_is_from": "the Materials Project"}, {"formula": "Lu2Si2O7", "space_group": "C2/m", "share_of_atoms": 0.407, "formation_energy_eV_per_atom": -3.485, "structure_is_from": "the Materials Project"}], "energy_above_that_mixture_meV_per_atom": 2}, "structure": {"cell": {"a": 10.612, "b": 6.734, "c": 10.361, "beta": 112.04}, "sites": [["Lu", "4g", 0.0745, 0.1557, 0.4277], ["Lu", "4g", 0.3264, 0.4013, 0.6989], ["Lu", "4g", 0.4531, 0.2526, 0.0339], ["Si", "4g", 0.1139, 0.3664, 0.8952], ["Si", "4g", 0.2773, 0.0793, 0.2356], ["O", "2e", 0, 0.5466, 0.25], ["O", "4g", 0.0565, 0.1696, 0.9455], ["O", "4g", 0.1335, 0.1427, 0.2477], ["O", "4g", 0.1432, 0.4524, 0.5066], ["O", "4g", 0.2531, 0.3296, 0.8692], ["O", "4g", 0.2565, 0.0983, 0.6227], ["O", "4g", 0.3478, 0.2709, 0.1909], ["O", "4g", 0.3902, 0.0186, 0.3875], ["O", "4g", 0.4813, 0.4162, 0.61]], "relaxed_in": "r²SCAN", "before_relaxation": {"source": "a guess, made by putting other elements into another crystal's structure, and relaxing or resizing it with learned potentials", "space_group": "P2/c", "cell": {"a": 10.588, "b": 6.718, "c": 10.352, "beta": 111.78}, "sites": [["Lu", "4g", 0.0749, 0.1572, 0.4276], ["Lu", "4g", 0.3257, 0.404, 0.6985], ["Lu", "4g", 0.4528, 0.2515, 0.0323], ["Si", "4g", 0.1134, 0.3658, 0.8951], ["Si", "4g", 0.2775, 0.0783, 0.2344], ["O", "2e", 0, 0.5459, 0.25], ["O", "4g", 0.0553, 0.168, 0.944], ["O", "4g", 0.1337, 0.1437, 0.247], ["O", "4g", 0.1414, 0.4541, 0.5071], ["O", "4g", 0.2529, 0.3306, 0.8685], ["O", "4g", 0.2572, 0.1, 0.6217], ["O", "4g", 0.3475, 0.2692, 0.1879], ["O", "4g", 0.39, 0.0187, 0.3863], ["O", "4g", 0.4823, 0.418, 0.611]]}}, "notes_on_the_results": {"notes": ["Through its 6 O, Lu1 shares edges with 3 Lu, and corners with 6 Si. Through its 6 O, Lu2 shares edges with 5 Lu, and corners with 1 Lu (Lu–O–Lu 139°) and 4 Si. Through its 7 O, Lu3 shares edges with 6 Lu and 1 Si, and corners with 1 Lu and 3 Si. Through its 4 O, Si1 shares corners with 6 Lu and 1 Si (Si–O–Si 138°). Through its 4 O, Si2 shares an edge with 1 Lu, and corners with 7 Lu.", "The relaxed crystal is itself among the listed phases, one built by analogy with a form of Lu₆Ge₄O₁₇.", "No moments survive from a start with parallel spins.", "The band gap is direct, at Γ."]}, "run_times": {"relaxation_and_ground_state": ["The learned potential PET-MAD, first guess at the structure, which DFT may not use (54 atoms): 24 s on 4 vCPUs (AMD EPYC).", "r²SCAN single point, 2 runs (54 atoms): 24 s (18 k-points, spin-polarised) and 31 s (60 k-points) on 16 vCPUs (AMD EPYC).", "r²SCAN relaxation (54 atoms, 18 k-points, 5 steps): 35 s on 16 vCPUs (AMD EPYC).", "r²SCAN single point with band energies, 2 runs (54 atoms, 18 k-points): 26 s (bands at 18 k-points) and 61 s (bands at 59 k-points) on 16 vCPUs (AMD EPYC).", "Together these used 49 vCPU-minutes."]}}